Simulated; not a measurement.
{"formula": "KDyW2O8", "space_group": "C2/c", "property": "relaxed structure and formation energy", "method": {"name": "r²SCAN", "program": "our DFT code", "known_error": "On compounds of trivalent lanthanides with 4f in the core in our tests, it missed measured volumes by 1.5% and five formation enthalpies by 0.1 eV per atom on average. Its competing phases and elements may have used any of our builds. Put on one zero, their energies agreed within 0.13 meV per atom in nine of ten, but about one magnetic run in fifty ended in another state."}, "notes": ["A learned potential took the relaxation's first steps, and DFT finished it. No distortion of lower symmetry was looked for, except any that an order of spins or orbitals brings, so the crystal may be unstable against one.", "The values with spin–orbit coupling rest on a further run, with no atom moved. All the others leave it out. In our tests on six compounds, our DFT code and VASP differed by 0.01 eV per atom on average in the coupling's effect on the formation energy.", "The hull is built from a list of measured and predicted phases of these elements, in the same method. Most of those were relaxed by a learned potential and then loosely by DFT, which in a few left the potential's cell as it was.", "A label such as O1 counts that element's sites, in the structure's order.", "The formation energy is relative to bcc K, hcp Dy (taken without spin, though weak 5d moments would lower that metal by about 20 meV per atom in r²SCAN with 4f frozen), bcc W and O₂ molecules.", "Dy is calculated as trivalent, with its 4f electrons held in the core, so their moment and levels are left out. Its PAW file is pslibrary's, regenerated with an added f projector that was set by agreement with VASP.", "Holding 4f in the core leaves false steps in formation energy from one lanthanide to the next. In our tests against measurement, and relative to La₂O₃, the sesquioxides in plain r²SCAN are bound too weakly by 0.4 eV for each Pr, 0.25 for Nd and 0.1 for Sm, and too strongly by up to 0.1 for Tb to Er and 0.2 for Tm. Gd's and Lu's, with 4f in the valence, are 0.15 and 0.2 too weak on that scale. The steps are smaller in alloys. The energy above the hull mostly cancels these steps. A frozen 4f shell overstates the lanthanides' contraction. In our r²SCAN tests against measured cells, insulators' volumes were typically 2% too large with Pr or Nd and 1 to 2% too small with Dy to Tm, against 0.5% too large with Y, La or Lu.", "The gap in r²SCAN is usually too narrow, but the 4f levels that are left out, above all Pr's and Tb's, can really lie inside a wide gap, and make the real one narrower still.", "Its values with spin–orbit coupling are our DFT code's without it, plus the changes that VASP finds in r²SCAN, since our DFT code can't add it with our PAW files that hold 4f electrons in the core."], "values": {"formation_energy_eV_per_atom": -2.79, "energy_above_hull_meV_per_atom": 0, "band_gap_eV": 4.12, "gap_is_direct": false, "least_direct_gap_eV": 4.13, "density_g_per_cm3": 7.36, "volume_Å3_per_atom": 13.12, "magnetic_order_without_4f_moments": "none", "formation_energy_with_spin_orbit_eV_per_atom": -2.768, "band_gap_with_spin_orbit_eV": 4.07, "least_direct_gap_with_spin_orbit_eV": 4.08, "dimensions_of_bonding": 3, "is_polar": false, "nearest_neighbours_Å": {"W–O": 1.78, "Dy–O": 2.27, "K–O": 2.78}, "neighbours": {"K": "12 O at 2.78 to 3.36 Å [2 more O at 3.86 Å]", "Dy": "8 O (4 at 2.27, 2 at 2.33 and 2 at 2.68 Å)", "W": "6 O at 1.78 to 2.31 Å [WO₆ octahedron, uneven bonds, angles 72 to 104°]", "O1": "2 W at 1.96 and 2.10 Å, 1 Dy at 2.27 Å and 1 K at 3.02 Å", "O2": "1 W at 1.78 Å, 1 Dy at 2.27 Å and 2 K at 2.91 and 3.36 Å", "O3": "2 W at 1.78 and 2.31 Å (134° apart) and 2 K at 2.78 and 2.81 Å", "O4": "1 W at 1.82 Å, 2 Dy at 2.33 and 2.68 Å and 1 K at 3.13 Å"}, "shortest_distances_of_other_pairs_Å": {"W–W": 3.28, "Dy–W": 3.56, "K–W": 3.66, "K–Dy": 3.79}, "lowest_mixture_of_other_formulas": [{"formula": "K2W2O7", "space_group": "P2_1/c", "share_of_atoms": 0.458, "formation_energy_eV_per_atom": -2.396, "structure_is_from": "the Materials Project"}, {"formula": "Dy2W3O12", "space_group": "C2/c", "share_of_atoms": 0.354, "formation_energy_eV_per_atom": -2.882, "structure_is_from": "the Materials Project"}, {"formula": "Dy2WO6", "space_group": "P2/c", "share_of_atoms": 0.188, "formation_energy_eV_per_atom": -3.351, "structure_is_from": "the Materials Project"}], "energy_above_that_mixture_meV_per_atom": -43}, "structure": {"cell": {"a": 10.641, "b": 10.353, "c": 7.549, "beta": 130.8}, "sites": [["K", "4e", 0, 0.2006, 0.25], ["Dy", "4e", 0, 0.7721, 0.25], ["W", "8f", 0.1967, 0.5006, 0.7364], ["O", "8f", 0.0239, 0.3918, 0.9711], ["O", "8f", 0.1255, 0.0808, 0.6879], ["O", "8f", 0.1914, 0.4241, 0.4437], ["O", "8f", 0.2259, 0.1578, 0.1256]], "relaxed_in": "r²SCAN", "before_relaxation": {"source": "a guess, made by putting other elements into another crystal's structure, and relaxing or resizing it with learned potentials", "space_group": "C2/c", "cell": {"a": 10.791, "b": 10.38, "c": 7.44, "beta": 131.04}, "sites": [["K", "4e", 0, 0.2107, 0.25], ["Dy", "4e", 0, 0.7763, 0.25], ["W", "8f", 0.1957, 0.4948, 0.7079], ["O", "8f", 0.0148, 0.3887, 0.9635], ["O", "8f", 0.1383, 0.0986, 0.6937], ["O", "8f", 0.1875, 0.4376, 0.4408], ["O", "8f", 0.2037, 0.1508, 0.1215]]}}, "notes_on_the_results": {"notes": ["Through its 8 O, Dy shares edges with 2 Dy and 2 W, and corners with 6 W. Through its 6 O, W shares edges with 1 Dy and 1 W, and corners with 3 Dy and 2 W (W–O–W 134°). That count leaves out K.", "Another structure of this formula, one built by analogy with a form of KSmW₂O₈, in space group C2/m, lies 14 meV per atom above the crystal.", "No moments survive from a start with parallel spins.", "The band gap is indirect, from the zone-boundary point k = (0, 1, 0) to a point near k = (0, 0.56, 0). At their nearest, the two edges' k-points lie 0.27 Å⁻¹ apart. The least direct gap lies at a point near k = (0, 0.56, 0). Here k is in the reciprocal axes of the conventional cell.", "In VASP's r²SCAN, the gap with spin–orbit coupling is 4.07 eV, against 4.11 eV without it."]}, "run_times": {"relaxation_and_ground_state": ["The learned potential PET-OMat, first guess at the structure, which DFT may not use (24 atoms): 14 s on 4 vCPUs (AMD EPYC).", "Our DFT code, r²SCAN single point (24 atoms, 3×3×3 k-mesh, spin-polarised): 27 s on 4 vCPUs (Intel Xeon).", "Our DFT code, r²SCAN single point (24 atoms, 5×5×5 k-mesh): 25 s on 16 vCPUs (Intel Xeon).", "Our DFT code, r²SCAN relaxation (24 atoms, 3×3×3 k-mesh, 9 steps): 12 s on 16 vCPUs (Intel Xeon).", "Our DFT code, r²SCAN single point with band energies (24 atoms, 3×3×3 k-mesh, bands at 77 k-points): 15 s on 16 vCPUs (Intel Xeon).", "Our DFT code, r²SCAN single point with band energies (24 atoms, 3×3×3 k-mesh, bands at 16 k-points): 23 s on 4 vCPUs (Intel Xeon)."]}}